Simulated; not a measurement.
{"formula": "BeTe", "space_group": "F-43m", "property": "point defect", "of": {"defect": "Sb on Te's site"}, "method": {"name": "HSE06 supercell at one k-point, with the atoms held where r²SCAN left them after a search in PBEsol, and corrected for its size", "program": "VASP 6.6.1, with our DFT code for the band gap and the permittivities, and pydefect 0.10.1 for the correction", "known_error": "Only two deep acceptors' levels were checked, which were 0.06 and 0.13 eV deeper than measured; it binds localised holes less deeply than our study in r²SCAN, by up to 2 eV in the widest gaps."}, "notes": ["Charges from +1 to −1 were calculated, in a supercell of 54 atoms whose images lie 12.0 Å apart. There, at one mean-value k-point, away from Γ, VASP relaxed seven defect structures with PBEsol, and then, with r²SCAN, the best at each charge that the defect held. A relaxation stops, often at its first step in the second functional, once it is predicted to gain under 4 meV more in the first or 8 meV in the second, and that gain is counted. One that runs out of steps may have up to 50 meV left. The size correction (after Kumagai and Oba) uses a static permittivity of 8.2.", "Only the nearest neighbours are listed, so longer bonds may be left out.", "The remaining notes are on the crystal's structure and ground state.", "The gap in r²SCAN is typically 20 to 30% too narrow, by our tests.", "With spin–orbit coupling a gap in r²SCAN is usually too narrow, so it needn't be nearer the real one than the gap without."], "caution": "Some of these results are doubtful; see the notes after them.", "structure": {"cell": {"a": 5.658}, "sites": [["Be", "4a", 0, 0, 0], ["Te", "4c", 0.25, 0.25, 0.25]], "relaxed_in": "r²SCAN", "starting_structure": "a calculated one from the Materials Project"}, "values": {"host_band_gap_eV": 2.7, "stable_charges": [0, -1], "further_charges_may_be_stable": true, "transition_levels": [{"charges": "0/-1", "above_valence_band_eV": 0.58, "below_conduction_band_eV": 2.11}]}, "ground_state": {"method": "r²SCAN", "program": "our DFT code", "energy_above_hull_meV_per_atom": 0, "magnetic_order": "none"}, "notes_on_the_results": {"notes": ["VASP then ran HSE06 on four of the defect's structures and on the perfect cell, with the atoms held. Those are the states that were stable in r²SCAN or might become so, and the hybrid hasn't tested any other charge. The valence-band top is the perfect cell's highest level, moved by r²SCAN's step from its k-point to the true top, and the gap of 2.7 eV is HSE06's by our DFT code. These values leave out spin–orbit coupling, which narrows the ground state's gap by 0.29 eV.", "A carrier is widely spread in the hybrid. In so small a cell its exchange with itself and the size correction then make its level too deep, so that isn't settled.", "A charge of +1 isn't counted, since its last carriers are probably the band's own, which only so small a cell holds near the defect.", "As the Fermi level rises through the gap, the defect's charge seems to go from +1 to 0, then −1. (+1/0) isn't settled, and came out 0.04 eV above the valence-band top and 2.65 eV below the conduction-band bottom. (0/−1) lies 0.58 eV above the valence-band top and 2.11 eV below the conduction-band bottom.", "Counting from the valence-band top, the study from r²SCAN's energies, in the same gap, has (0/−1) at 0.80 eV. That study's energy at a charge of 0 isn't plain r²SCAN's, whose self-interaction tends to spread a carrier. The trapped hole's energy is taken from its orbital, as calculated in the same structure without that carrier.", "At a charge of −1, it has 4 Be at 2.39 Å, where Te had 4 Be at 2.45 Å. At a charge of 0, with one unpaired electron, it has 4 Be at 2.40 to 2.51 Å, where Te had 4 Be at 2.45 Å. At a charge of +1, it has 4 Be at 2.39 to 2.51 Å, where Te had 4 Be at 2.45 Å.", "At a charge of +1 a carrier has a wide orbital, which in so small a cell gains up to 0.11 eV too much by exchange with itself, so it may be bound that much less. With self-interaction taken out, the study in r²SCAN traps a hole 0.80 eV from the valence-band top, at a charge of 0. Methods can differ by half an eV or more on such a carrier, even on one structure.", "No starting structure put a second hole into the first one's distortion, so a state with two may lie lower than any here, which would deepen its level or add one.", "HSE06 often makes so wide a gap too narrow, by a few tenths of an eV or, in the widest, by over 2 eV, so levels may lie further from one edge or both than is given, and one just inside the true gap may be missed."]}, "run_times": {"this_property": ["Our DFT code, r²SCAN single point (2 atoms, 6×6×6 k-mesh): 3 s on 4 vCPUs (Intel Xeon).", "Our DFT code, HSE06 single point (2 atoms, 6×6×6 k-mesh): 4 s on 16 vCPUs (Intel Xeon).", "Our DFT code, r²SCAN single point with band energies (2 atoms, 7×7×7 k-mesh, bands at 4 k-points): 6 s on 4 vCPUs (Intel Xeon).", "Our DFT code, r²SCAN DFPT Γ-point phonons, permittivity and Born charges with their ground state (2 atoms, 6×6×6 k-mesh, 6×6×6 k-mesh for the density and further k-points of its own for the field's response): 9 s on 4 vCPUs (Intel Xeon).", "pydefect, finite-size charge corrections, 14 runs: 2 to 3 s each on 4 vCPUs (AMD EPYC), summing to 32 s.", "Its runs, timed or not, include those on the perfect crystal, and the semilocal search for the defect's structures."]}}